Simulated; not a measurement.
{"formula": "Ti3Ru4Zn", "space_group": "R-3m", "property": "surface energy and work function", "of": {"face": "(0 1 -1 2)", "terminations": ["TiZn, with 2 Ru at 0.87 Å beneath it as cut", "2 Ru, with 2 Ti at 0.89 Å beneath it as cut"]}, "method": {"name": "r²SCAN on a slab", "program": "dft", "known_error": "In our r²SCAN tests, work functions were 0.2 eV too low on average and up to 0.7 (37 faces of 16 crystals), and five elements' mean surface energies within 21% of measurement; compounds' are untested."}, "notes": ["The surface stress is rough: in our test on one face of a metal, it went from 0.8 to 1.9 N/m with the mesh and the thickness.", "The cut breaks 25.0 Ti–Ru (2.54 to 2.69 Å), 18.8 Ru–Ru (3.01 to 3.13 Å), 12.5 Ru–Zn (2.63 to 2.67 Å), 9.4 Ti–Ti (3.11 Å) and 9.4 Ti–Zn (2.98 Å) bonds per nm², for the two new faces together.", "The slab's two sides differ, so its energy and stress are their means, and any pair of numbers is in the order of the terminations.", "The slab is bare and stoichiometric. A learned potential (PET-OMat) chose its cut and starting positions, from which r²SCAN relaxed it, with its middle held. A reconstruction may have been missed, and no other thickness was tried."], "values": {"mean_surface_energy_J_per_m2": 2.91, "work_function_eV": [3.98, 3.94], "mean_tensile_surface_stress_averaged_over_directions_N_per_m": 2.5, "outer_atoms_move_out_from_slab_middle_A": [{"Zn": -0.05, "Ti": -0.17}, {"Ru": -0.18}]}, "structure": {"cell": {"a": 4.319, "c": 20.926}, "sites": [["Ti", "3a", 0, 0, 0], ["Ti", "6c", 0, 0, 0.2447], ["Ru", "6c", 0, 0, 0.1216], ["Ru", "6c", 0, 0, 0.3742], ["Zn", "3b", 0, 0, 0.5]], "relaxed_in": "r²SCAN", "starting_structure": "a guess, made by putting other elements into another crystal's structure, and relaxing or resizing it with learned potentials", "slab": {"atoms": 24, "thickness_A": 10.6, "surface_cell": {"a": 4.32, "b": 7.41, "gamma": 90.0}}}, "ground_state": {"method": "r²SCAN", "program": "dft", "energy_above_hull_meV_per_atom": 4, "magnetic_order": "none"}, "notes_on_the_results": {"notes": ["Another cut of this face gives 2.78 J/m², as the mean of its two sides.", "Another cut of this face gives 2.78 J/m²."]}, "run_times": {"this_property": ["The learned potential PET-OMat, first guess at the structure, which DFT may not use (8 atoms): 8 s on 4 vCPUs (AMD EPYC).", "The learned potential PET-OMat, screening and relaxations of candidate slabs, 4 runs (at most 112 atoms): from 34 s (1 face) to 1.9 min (15 faces) on 16 vCPUs, summing to 3.9 min.", "r²SCAN relaxation in a fixed cell, 7 runs (cell with vacuum): from 15 s (16 atoms, 81 k-points, 5 steps) to 77 s (48 atoms, 27 k-points, 5 steps) on 16 vCPUs, summing to 5.5 min.", "r²SCAN single point, 2 runs: 72 s (16 atoms, 169 k-points, cell with vacuum) and 90 s (8 atoms, 1,690 k-points) on 4 vCPUs (Intel Xeon).", "r²SCAN single point, 10 runs: from 24 s (8 atoms, 1,872 k-points) to 2.0 min (16 atoms, 1,040 k-points) on 16 vCPUs, summing to 7.4 min.", "Together these used 4.7 vCPU-hours.", "These runs were for 7 cuts of its faces together."]}}